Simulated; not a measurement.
{"formula": "CsMgP", "space_group": "P4/nmm", "property": "spin–orbit splittings at the band edges", "method": {"name": "r²SCAN with spin–orbit coupling", "program": "dft", "known_error": "In our tests on 11 semiconductors with no atom heavier than tellurium, r²SCAN's split-off energies were typically 5% under the measured ones (in Carrier and Wei, arXiv:cond-mat/0403409), while its gaps are usually too narrow, and its spin splittings have had only one test against measurement (Sakano et al., arXiv:1205.3005)."}, "notes": ["The bands, and so the gap, were made self-consistent with spin–orbit coupling, with no atom moved.", "The crystal has an inversion, which with time reversal keeps every level twofold, so no band's spins are split.", "The remaining notes are on the crystal's structure and ground state.", "The gap in r²SCAN+rVV10 is typically 20 to 30% too narrow, by our tests."], "caution": "The crystal's structure or ground state is in some doubt; see the notes after the results.", "structure": {"origin_choice": 2, "cell": {"a": 4.502, "c": 8.407}, "sites": [["Cs", "2c", 0.25, 0.25, 0.3592], ["Mg", "2a", 0.75, 0.25, 0], ["P", "2c", 0.25, 0.25, 0.8369]], "relaxed_in": "r²SCAN+rVV10", "starting_structure": "a calculated one, made by putting other elements into a structure from the Materials Project or the Crystallography Open Database and relaxing it with the learned potential PET-OMat"}, "values": {"r²SCAN_gap_without_the_coupling_eV": 1.59, "r²SCAN_gap_with_the_coupling_eV": 1.56, "valence_top_at": "Z", "conduction_bottom_at": "Γ", "valence_spin_splitting_meV": 0, "valence_spin_splitting_coefficient_α_eV_Å": 0, "conduction_spin_splitting_meV": 0, "conduction_spin_splitting_coefficient_α_eV_Å": 0}, "ground_state": {"method": "r²SCAN+rVV10", "program": "dft", "energy_above_hull_meV_per_atom": 0, "magnetic_order": "none"}, "notes_on_the_results": {"notes": ["Without the coupling, neither edge is a threefold level that lies clear of the other bands, so no split-off energy is given.", "The remaining notes are on the crystal's structure and ground state.", "The crystal's strongest bonds, judged by their lengths, formed layers before its relaxation, and now form a three-dimensional network."]}, "run_times": {"this_property": ["r²SCAN single point, 2 runs (6 atoms): 4 s (216 k-points) and 7 s (75 k-points) on 4 vCPUs.", "r²SCAN single point with band energies, 2 runs (6 atoms, 75 k-points): 6 s (bands at 12 k-points) and 10 s (bands at 59 k-points) on 4 vCPUs (Intel Xeon).", "r²SCAN+SOC single point with band energies (6 atoms, 75 k-points, with a search for the band edges over many further k-points): 3 s on 16 vCPUs (AMD EPYC).", "Together these used 2.6 vCPU-minutes."]}}